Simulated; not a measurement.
{"formula": "HfNiAl4", "space_group": "Cmcm", "property": "orbital make-up of the electronic states", "method": {"name": "r²SCAN, with Löwdin's projections of the states", "program": "our DFT code", "known_error": "In our tests on 61 crystals, our DFT code and VASP agreed within 0.05 eV on a centre and 1 point on a share nine times in ten, but another choice of orbitals often changes a share by 10 to 60% of itself, and typically moves a centre by 0.1 eV, or by 0.3 for an early metal's d and 0.7 for a metal's p."}, "notes": ["Our DFT code projects the states on free atoms' orbitals, made orthogonal by Löwdin's method, and our own script averages over energy, so counts and shares are approximate.", "A shell's centre is the mean energy of the middle 80% of its filled states, over all its element's atoms, and its marks are the means around their 10% and 90% points. Its count includes its share of the bonds, so a formally empty shell has one too.", "Energies are from the Fermi level, and states are counted down to −12 eV, or −17 for Hf 5d and Al 3p. A shell may have gaps between its marks, so its centre is a mean and needn't be a level. Weight in a distant band can pull a mark far out, and the centre too.", "Densities of states are of both spins, and are converged to about 5%, except beside narrow peaks and in dips. Those at the Fermi level are averaged over about 0.1 eV, so beside a steep edge they take in its tail.", "The rest of the states lies in shells that aren't named, such as most elements' outer s, or in no orbital, as between the atoms. Most metals' empty p shells aren't projected on, so their neighbours' counts and shares take in part of that weight.", "These states are calculated without spin–orbit coupling, which would split Hf 5d."], "structure": {"cell": {"a": 3.924, "b": 14.728, "c": 6.485}, "sites": [["Hf", "4c", 0, 0.381, 0.25], ["Ni", "4c", 0, 0.7287, 0.25], ["Al", "4a", 0, 0, 0], ["Al", "4c", 0, 0.5727, 0.25], ["Al", "8f", 0, 0.1856, 0.0509]], "relaxed_in": "r²SCAN", "starting_structure": "a calculated one from the Alexandria database"}, "values": {"filled_shells": {"Hf 5d": {"electrons_per_atom": 3.2, "centre_eV": -2.7, "lower_mark_eV": -6.2, "upper_mark_eV": -0.5}, "Ni 3d": {"electrons_per_atom": 8.9, "centre_eV": -3.0, "lower_mark_eV": -4.3, "upper_mark_eV": -1.8}, "Al 3p": {"electrons_per_atom": 2.2, "centre_eV": -4.23, "lower_mark_eV": -8.4, "upper_mark_eV": -1.3}}, "states_at_the_fermi_level_per_eV_per_atom": 0.29, "mean_states_per_eV_per_atom_in_ranges_from_the_fermi_level": {"−1.5 to 0 eV": 0.32, "−0.3 to 0 eV": 0.24, "0 to 0.3 eV": 0.46, "0 to 1.5 eV": 0.48}, "shares_at_the_fermi_level_percent": {"Hf 5d": 39, "Al 3p": 28, "Ni 3d": 15, "the rest": 17}, "states_at_the_fermi_level_per_eV_per_atom_of_its_element": {"Hf 5d": 0.7, "Ni 3d": 0.26, "Al 3p": 0.13}}, "ground_state": {"method": "r²SCAN", "program": "our DFT code", "energy_above_hull_meV_per_atom": 93, "magnetic_order": "none"}, "notes_on_the_results": {"notes": ["Within 1.5 eV of the Fermi level the density of states, per eV and atom and averaged over about 0.1 eV, is highest (0.63) at +0.35 eV. Within 1.5 eV of the Fermi level it is lowest (0.23) at −0.15 eV."]}, "run_times": {"this_property": ["Our DFT code, r²SCAN single point with density of states (12 atoms, 486 k-points, 2,890-point k-mesh for the density of states): 26 s on 16 vCPUs (AMD EPYC)."]}}